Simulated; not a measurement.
{"material": "P4/mmm SrNb₄O₆(001) on P6/mmm YSi₂(10-10)", "family": "joints between two conductors", "design": {"substrate": "YSi2 P6/mmm", "film": "SrNb4O6", "fit": 1}, "method": "One abrupt interface between two stoichiometric slabs in vacuum, at 0 K, with the film strained to the substrate. Indices are on the axes of each space group's standard setting. Each crystal was relaxed beforehand in r²SCAN+rVV10 in VASP. The learned potential PET-MAD ranked its faces and endings, and with D3 chose the arrangement, and but for magnetic metals and some other magnets set the film's thinning and inner displacements and each slab's far face, which DFT holds as they are. r²SCAN+rVV10 in our DFT code (PAW, 480 eV, dipole correction) relaxed up to 6 Å on each side of the interface, and the same atoms of each slab alone, for up to three pairs of endings. The values are those of the pair with the highest work of separation less the cost of its two cuts, which is the potential's less what the bare slabs gain in DFT.", "check_against_measurements": {"summary": "The works were compared with published values for 30 pairs. The 6 pairs of solid elements, whose values rest on estimated surface energies, were 0.27 J/m² off (root mean square), but the 24 of a metal on a carbide, nitride or boride, mostly measured as liquid drops and then raised by 28% (the median by which the solid metals' calculated surface energies exceed their liquids' measured surface tensions), were 1.3 J/m² too high on average, and their differences hardly beat predicting none (1.15 against 1.26 J/m²). The work functions of 41 faces, nearly all of elements, were 0.31 eV off, and 0.11 eV too low on average. Works between other compounds, and the distance, are unchecked. About a fifth of the library was added after this comparison: most of its magnets, ordered alloys and semimetals, every crystal of over 24 atoms, and those with Pr, Nd or a noble gas.", "properties": {"work of separation": {"bar": "missed, with an error in a change of 1.18 J/m², against a bar of 0.45 and 1.44 for predicting no change", "least_change_taken_as_resolved": "1.45 J/m²"}, "contact potential": {"bar": "missed, with an error in a change of 0.41 eV, against a bar of 0.30 and 0.82 for predicting no change", "least_change_taken_as_resolved": "0.45 eV"}}}, "warnings": ["Nothing tests how far the two crystals would react in time, or whether this interface could be grown. Other faces, endings or oxygen contents can give very different values."], "substrate": {"formula": "YSi2", "space_group": "P6/mmm", "lattice_lengths_A": [4.067, 4.067, 3.975], "face": "(10-10)", "cells_in_the_ending": 1, "outer_planes_before_relaxing": "Si, Y at 1.2 Å, Si at 2.3 Å", "on_the_relaxed_bare_face": "each element's outermost atom lies at a depth of 0.0 Å for Si and 1.1 Å for Y", "bare_work_function_eV": 4.56}, "film": {"formula": "SrNb4O6", "space_group": "P4/mmm", "lattice_lengths_A": [4.162, 4.162, 16.19], "face": "(001)", "cells_in_the_ending": 1, "outer_planes_before_relaxing": "NbO₂, Nb₂O at 2.2 Å", "on_the_relaxed_bare_face": "each element's outermost atom lies at a depth of 0.0 Å for O, 0.1 Å for Nb and 10.4 Å for Sr", "note": "The lattice lengths are the unstrained crystal's, and the bare levels the strained film's.", "bare_work_function_eV": 2.76}, "fit": "1 cell of SrNb₄O₆(001) on 1 of YSi₂(10-10), with [010] along [0001], in 16.2 Å² and 34 atoms; the film is strained by −2.3% and −4.5% in the plane and +1.9% along its normal", "values": {"work_of_separation_J_per_m2": 1.31, "shortest_distance_across_A": 2.32, "contact_potential_eV": -1.8}, "standard_errors": {}, "definitions": {"work_of_separation_J_per_m2": "The energy to part the interface into two relaxed slabs, with the film still strained.", "shortest_distance_across_A": "The shortest distance between an atom of the substrate and one of the film.", "contact_potential_eV": "The film's work function less the substrate's, on the bare faces that join."}, "search": ["the learned potential PET-MAD, with D3's dispersion, relaxed 32 placings of 2 pairs of endings, and has a work of separation of 1.26 J/m² for this one", "YSi₂ ends, before relaxing and in one cell of its face, in Si, Y at 1.2 Å, Si at 2.3 Å", "SrNb₄O₆ ends, before relaxing and in one cell of its face, in NbO₂, Nb₂O at 2.2 Å"], "other_endings": ["in the same DFT with SrNb₄O₆ ending in SrO, NbO₂ at 2.0 Å, which ranks 0.09 J/m² behind: contact potential −2.43 eV and work of separation 1.23 J/m², with a bare work function of 2.13 eV for SrNb₄O₆ and Sr–Si nearest across (its joined cell's furthest atom, of Sr, moved 0.22 Å)"], "bonding": "shortest distance across 2.32 Å (O–Si, the film's atom first); contacts within 1.17 times their covalent radii and 0.7 Å of both atoms' shortest: Nb–Si 12.4 per nm² at 2.75 Å", "structure": {"cell_A": [[3.975, 0.0, 0.0], [0.0, 4.067, 0.0], [0.0, 0.0, 43.2]], "symbols": "Si Y Si Si Y Si Si Y Si Si Y Si Sr O Nb O O O Sr O O Nb Nb Nb O Nb O O O Nb Nb Nb O O", "substrate_atoms": 12, "positions_from_the_learned_potential_A": [[1.99, 4.06, 6.96], [0.0, 2.03, 8.05], [1.99, 4.06, 9.24], [1.99, 2.03, 10.44], [3.97, 4.07, 11.64], [1.99, 2.03, 12.76], [1.99, 4.07, 13.93], [3.97, 2.04, 15.05], [1.99, 0.01, 16.25], [1.99, 2.04, 17.38], [0.01, 0.01, 18.86], [2.0, 2.04, 19.7], [2.01, 0.02, 35.99], [0.0, 2.03, 36.24], [0.01, 2.04, 34.24], [0.02, 0.01, 34.26], [2.0, 2.05, 34.26], [0.01, 2.04, 32.27], [2.0, 0.01, 32.07], [0.01, 0.01, 30.28], [2.0, 2.04, 30.28], [0.01, 2.04, 30.12], [0.01, 0.01, 28.12], [2.0, 2.04, 28.12], [2.0, 0.01, 28.03], [0.01, 2.04, 25.87], [0.01, 0.01, 25.93], [2.0, 2.04, 25.99], [2.0, 0.01, 23.79], [0.01, 0.0, 23.73], [2.0, 2.04, 23.83], [0.01, 2.04, 21.5], [0.01, 0.01, 21.55], [1.99, 2.04, 21.81]], "relaxed_positions_A": [[1.99, 4.06, 6.96], [0.0, 2.03, 8.05], [1.99, 4.06, 9.24], [1.99, 2.03, 10.44], [3.97, 4.07, 11.64], [1.99, 2.03, 12.76], [1.99, 4.07, 13.93], [3.98, 2.03, 15.03], [1.99, 0.0, 16.21], [1.99, 2.03, 17.31], [0.0, 0.0, 18.53], [1.99, 2.03, 19.6], [2.0, 0.01, 36.09], [-0.01, 2.02, 36.34], [0.0, 2.04, 34.34], [0.0, 0.0, 34.35], [1.99, 2.04, 34.35], [-0.01, 2.03, 32.37], [1.99, 0.0, 32.17], [-0.0, 0.0, 30.38], [1.99, 2.04, 30.38], [0.0, 2.04, 30.22], [0.0, 0.0, 28.22], [1.99, 2.04, 28.22], [1.99, 0.0, 28.13], [0.0, 2.03, 25.98], [0.0, 0.0, 26.03], [1.99, 2.03, 26.09], [1.99, 0.0, 23.94], [0.0, 0.0, 23.73], [1.99, 2.03, 23.9], [0.0, 2.04, 21.5], [0.0, 0.0, 21.66], [1.99, 2.03, 21.92]], "largest_force_eV_per_A": 0.049}, "run_times": ["structure search with the learned potential PET-MAD and D3 (34 atoms): 100 s on 16 vCPUs (AMD EPYC).", "r²SCAN+rVV10 relaxation of a slab in our DFT code, 3 runs (22 to 34 atoms): 99 to 360 s each on 16 vCPUs (Intel Xeon).", "r²SCAN+rVV10 single point of a slab in our DFT code, 3 runs (22 to 34 atoms): 62 to 191 s each on 16 vCPUs (Intel Xeon).", "r²SCAN+rVV10 relaxation of a slab in our DFT code, 2 runs (12 to 34 atoms): 26 to 103 s each on 16 vCPUs (Intel Xeon).", "r²SCAN+rVV10 single point of a slab in our DFT code, 2 runs (12 to 34 atoms): 18 to 58 s each on 16 vCPUs (Intel Xeon)."]}